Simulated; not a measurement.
{"material": "amorphous La₀.₉Si₀.₁O₁.₅₅ on GaN", "family": "amorphous insulators on GaN and silicon carbide", "design": {"channel": "GaN", "host": "La", "guest": "Si", "share": 0.1, "nitrogen": 0}, "what": "band alignment of amorphous La₀.₉Si₀.₁O₁.₅₅ on GaN(0001)", "method": "The line-up is the mean of 10 stacks in r²SCAN, and the insulator's edges are the median of 6 vibrating cells in dielectric-dependent PBE0. All were quenched with the learned potential PET-MAD. The channel's edges are HSE06's, with spin–orbit coupling. The code is our DFT code, but for the channel's lattice and spin–orbit shift and the permittivity, which are VASP's. The interfaces are abrupt, with no interlayer. A stack has a gap if r²SCAN gives it over 0.3 eV at its one k-point. The others are averaged in, and the barriers are unsound if they are the majority. The optical permittivity is from r²SCAN in VASP.", "check_against_measurements": {"summary": "Barriers for holes were compared with 18 photoemission values from three groups, mostly of simple oxides on GaN. A change of insulator within one group's values was 0.63 eV off, against 1.03 eV for predicting no change, but among the metal oxides alone it was hardly better than predicting no change. Barriers for electrons failed the same check (1.6 eV off, no better than no change), and oxynitrides, the interface's own dipole and the other properties are unchecked.", "properties": {"barrier for holes": {"bar": "missed, with an error in a change of 0.63 eV, where 0.5 was allowed and predicting no change gives 1.03", "least_change_taken_as_resolved": "0.65 eV"}}, "failed": {"barrier for electrons": "an error in a change of 1.63 eV, against a bar of 0.50 and 1.60 for predicting no change"}}, "known_limit": "Against 12 measured cases on GaN and SiC, ten of this method's conduction edges were within about 0.8 eV, as often high as low. MgO's was about 3 eV too low, and that of an oxide of Al and Ti 1.5 eV too high. So a change in the barrier for electrons between insulators was no better than predicting none.", "caveats": ["By our own rule, a cell is partly crystallised if its cations' strongest Bragg peak is over half a perfect crystal's. Glassy ones have 0.15 to 0.4 of it, and some lie between.", "The hybrid's gaps of these glasses can miss those of real films by about 2 eV either way. Silica's is 9.9 eV against a measured 8.9 (Afanas'ev and Stesmans, 2000), and MgO's barriers on GaN are 2.3 eV for holes and 0.1 for electrons, against a measured 1.2 and 2.8 (Supardan and colleagues, 2019)."], "against_photoemission": "This very pair wasn't compared. In the check's La₂O₃ on GaN, the barrier for holes is 0.97 eV below one group's measured value. This design may miss by another amount.", "percent_of_stacks_with_a_gap": 100.0, "channel_gap_ev": 3.154, "values": {"electron_barrier_ev": 2.07, "hole_barrier_ev": 0.214, "insulator_gap_ev": 5.438, "density_g_cm3": 5.859, "optical_permittivity": 4.003}, "standard_errors_of_sampling": {"electron_barrier_ev": 0.113, "hole_barrier_ev": 0.103, "insulator_gap_ev": 0.071, "density_g_cm3": 0.034, "optical_permittivity": 0.032}, "partly_crystallised_but_counted_with_the_rest": {"stacks": "1 of 10", "cells_of_the_glass": "0 of 6"}, "definitions": "The barrier for holes is the channel's valence edge less the insulator's, and that for electrons is the insulator's conduction edge less the channel's. By our own rule, the glass's valence edge passes over one filled level for every 20 anions, which in oxides usually puts it 0.2 to 0.7 eV under the highest, and with nitrogen can put it further. Its conduction edge passes over up to as many empty levels that are spread over fewer than ten atoms.", "run_times": ["r²SCAN and HSE06 on the channel's crystal in our DFT code (4 atoms): 11 s on 16 vCPUs (Intel Xeon).", "melt, quench and vibrations of the glass with PET-MAD, 6 runs (97 atoms): 786 to 857 s each on 4 vCPUs (Intel Xeon).", "r²SCAN relaxation of the glass in our DFT code, 6 runs (97 atoms): 129 to 767 s each on 16 vCPUs (AMD EPYC, Intel Xeon).", "levels of the glass in our DFT code, once with HSE06 and twice with dielectric-dependent PBE0, 6 runs (97 atoms): 252 to 488 s each on 16 vCPUs (AMD EPYC, Intel Xeon).", "melt and quench of the insulator on the channel with PET-MAD, 10 runs (274 atoms): 619 to 1,466 s each on 16 vCPUs (AMD EPYC, Intel Xeon).", "r²SCAN relaxation of the stack in our DFT code, 10 runs (364 atoms): 584 to 950 s each on 16 vCPUs (AMD EPYC, Intel Xeon)."]}